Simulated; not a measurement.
{"formula": "Ca2SiO4", "space_group": "P2_1/m", "property": "spin–orbit splittings at the band edges", "method": {"name": "r²SCAN with spin–orbit coupling", "program": "dft", "known_error": "In our tests on 11 semiconductors with no atom heavier than tellurium, r²SCAN's split-off energies were typically 5% under the measured ones (in Carrier and Wei, arXiv:cond-mat/0403409), while its gaps are usually too narrow, and its spin splittings have had only one test against measurement (Sakano et al., arXiv:1205.3005)."}, "notes": ["The bands, and so the gap, were made self-consistent with spin–orbit coupling, with no atom moved.", "The crystal has an inversion, which with time reversal keeps every level twofold, so no band's spins are split.", "The remaining notes are on the crystal's structure and ground state.", "The gap in r²SCAN is typically 20 to 30% too narrow, by our tests."], "values": {"r²SCAN_gap_without_the_coupling_eV": 4.99, "r²SCAN_gap_with_the_coupling_eV": 4.99, "valence_top_at": "Γ", "conduction_bottom_at": "Γ", "valence_spin_splitting_meV": 0, "valence_spin_splitting_coefficient_α_eV_Å": 0, "conduction_spin_splitting_meV": 0, "conduction_spin_splitting_coefficient_α_eV_Å": 0}, "structure": {"cell": {"a": 5.308, "b": 6.992, "c": 5.472, "beta": 115.65}, "sites": [["Ca", "2a", 0, 0, 0], ["Ca", "2e", 0.2895, 0.25, 0.649], ["Si", "2e", 0.6474, 0.25, 0.3479], ["O", "2e", 0.3046, 0.25, 0.226], ["O", "2e", 0.7629, 0.25, 0.6823], ["O", "4f", 0.2406, 0.5618, 0.7463]], "relaxed_in": "r²SCAN", "starting_structure": "a calculated one from the Alexandria database"}, "ground_state": {"method": "r²SCAN", "program": "dft", "energy_above_hull_meV_per_atom": 35, "magnetic_order": "none"}, "notes_on_the_results": {"notes": ["Without the coupling, neither edge is a threefold level that lies clear of the other bands, so no split-off energy is given.", "The remaining notes are on the crystal's structure and ground state.", "The crystal lies 35 meV per atom above another structure of this formula, a measured one (COD 9014595) in space group Pnma."]}, "run_times": {"this_property": ["r²SCAN+SOC single point with band energies (14 atoms, 48 k-points, with a search for the band edges over many further k-points): 10 s on 16 vCPUs (AMD EPYC)."]}}